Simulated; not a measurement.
{"formula": "C16H12N6O6", "space_group": "P2_1/c", "property": "orbital make-up of the electronic states", "method": {"name": "r²SCAN+rVV10, with Löwdin's projections of the states", "program": "our DFT code", "known_error": "In our tests on 61 crystals, our DFT code and VASP agreed within 0.05 eV on a centre and 1 point on a share nine times in ten, but another choice of orbitals often changes a share by 10 to 60% of itself, and typically moves a centre by 0.1 eV, or by 0.3 for an early metal's d and 0.7 for a metal's p."}, "notes": ["Our DFT code projects the states on free atoms' orbitals, made orthogonal by Löwdin's method, and our own script averages over energy, so counts and shares are approximate.", "A shell's centre is the mean energy of the middle 80% of its filled states, over all its element's atoms, and its marks are the means around their 10% and 90% points. Its count includes its share of the bonds, so a formally empty shell has one too.", "What a shell has below the lowest energy that is counted, as in the 2s bands of N, O and F, is left out, so its count can be short.", "Energies are from the valence-band top, and states are counted down to −12 eV. A shell may have gaps between its marks, so its centre is a mean and needn't be a level. Weight in a distant band can pull a mark far out, and the centre too.", "The shares of the highest filled and the lowest empty state are means over any states that are degenerate with them. Those within 0.3 eV can differ, since a flatter band nearby can outweigh that state.", "The rest of the states lies in shells that aren't named, such as most elements' outer s, or in no orbital, as between the atoms."], "caution": "The crystal's structure or ground state is in some doubt; see the notes after the results.", "values": {"filled_shells": {"C 2p": {"electrons_per_atom": 2.4, "centre_eV": -5.84, "lower_mark_eV": -9.9, "upper_mark_eV": -1.9}, "H 1s": {"electrons_per_atom": 0.5, "centre_eV": -7.01, "lower_mark_eV": -9.5, "upper_mark_eV": -4.3}, "O 2p": {"electrons_per_atom": 4.8, "centre_eV": -3.74, "lower_mark_eV": -7.6, "upper_mark_eV": -0.7}, "N 2p": {"electrons_per_atom": 3.3, "centre_eV": -4.57, "lower_mark_eV": -8.9, "upper_mark_eV": -2.0}}, "shares_within_0.3_eV_of_the_valence_band_top_percent": {"C 2p": 51, "O 2p": 28, "N 2p": 19, "the rest": 1}, "shares_within_0.3_eV_of_the_conduction_band_bottom_percent": {"C 2p": 63, "N 2p": 30, "O 2p": 4, "the rest": 3}, "shares_of_the_highest_filled_state_percent": {"C 2p": 53, "O 2p": 26, "N 2p": 20, "the rest": 1}, "shares_of_the_lowest_empty_state_percent": {"C 2p": 62, "N 2p": 31, "O 2p": 5, "the rest": 3}}, "structure": {"cell": {"a": 6.997, "b": 8.191, "c": 14.012, "beta": 108.85}, "sites": [["C", "4e", 0.0064, 0.0317, 0.3505], ["C", "4e", 0.0854, 0.5846, 0.4151], ["C", "4e", 0.0847, 0.1214, 0.4384], ["C", "4e", 0.1383, 0.5687, 0.8231], ["C", "4e", 0.2903, 0.5439, 0.4575], ["C", "4e", 0.3705, 0.0767, 0.9071], ["C", "4e", 0.3942, 0.009, 0.468], ["C", "4e", 0.4063, 0.6223, 0.5476], ["H", "4e", -0.0101, 0.2058, 0.4622], ["H", "4e", 0.0934, 0.6421, 0.7553], ["H", "4e", 0.1507, 0.5386, 0.1956], ["H", "4e", 0.3563, 0.192, 0.1754], ["H", "4e", 0.428, 0.6589, 0.8553], ["H", "4e", 0.4755, 0.7615, 0.7242], ["O", "4e", 0.2695, 0.1493, 0.8304], ["O", "4e", 0.3403, 0.7295, 0.5916], ["O", "4e", 0.4987, 0.712, 0.2955], ["N", "4e", 0.0832, 0.1208, 0.1209], ["N", "4e", 0.277, 0.1083, 0.4976], ["N", "4e", 0.3314, 0.5778, 0.8817]], "relaxed_in": "r²SCAN+rVV10", "starting_structure": "a measured one from the Crystallography Open Database"}, "ground_state": {"method": "r²SCAN+rVV10", "program": "our DFT code", "energy_above_hull_meV_per_atom": 270, "magnetic_order": "none"}, "notes_on_the_results": {"notes": ["The remaining notes are on the crystal's structure and ground state.", "Its volume ends 7% smaller than in the measured structure from which it began. The calculation leaves out thermal and zero-point expansion.", "In our tests on crystals of molecules, so narrow a gap in r²SCAN+rVV10 was typically 25 to 40% narrower than HSE06's, which may itself be too narrow."]}, "run_times": {"this_property": ["Our DFT code, r²SCAN+rVV10 single point with density of states (80 atoms, 36 k-points, 280-point k-mesh for the density of states): 3.8 min on 16 vCPUs (Intel Xeon)."]}}